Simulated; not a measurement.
{"formula": "Cs2Np2O7", "space_group": "C2/m", "property": "magnetic ordering temperature, exchange couplings and magnons", "method": {"name": "r²SCAN+U (U = 1 eV on Np) fit to collinear orders' energies, with a classical Monte Carlo", "program": "The DFT code and UppASD 6.0.2", "known_error": "Our tests had too few crystals with such spins to give its error."}, "notes": ["The couplings are from the energies of collinear orders, with the relaxed crystal held. 19 runs were made, in cells of up to 22 atoms. The k-meshes have 24 to 48 points.", "The Curie–Weiss temperature is much rougher than an ordering temperature, and can have the wrong sign where couplings compete.", "With the same couplings, quantum spins S would have mean-field and Curie–Weiss temperatures (S + 1)/S times as large as these classical ones.", "With a U the couplings and magnons may still be too strong. Classical spins order too low, which can hide that in the temperature.", "The remaining notes are on the crystal's structure and ground state.", "The ground state's moments on neptunium are the spins alone, without the orbital moments that spin–orbit coupling brings. The real moments on neptunium, and their order, may be quite different, or they may vanish.", "With spin–orbit coupling a gap in r²SCAN+U is usually too narrow, so it needn't be nearer the real one than the gap without.", "r²SCAN+U can choose the wrong magnetic order, or give one to a crystal that really has none."], "caution": "Some of these results are doubtful; see the notes after them.", "values": {"neel_temperature_K": null}, "structure": {"cell": {"a": 14.333, "b": 4.38, "c": 7.437, "beta": 113.66}, "sites": [["Cs", "4i", 0.4011, 0, 0.599], ["Np", "4i", 0.149, 0, 0.9914], ["O", "2a", 0, 0, 0], ["O", "4i", 0.0927, 0, 0.7237], ["O", "4i", 0.2036, 0, 0.2588], ["O", "4i", 0.3112, 0, 0.0032]], "relaxed_in": "r²SCAN+U (U = 1 eV on Np)", "starting_structure": "a guess, made by putting other elements into another crystal's structure, and relaxing or resizing it with learned potentials"}, "ground_state": {"method": "r²SCAN+U", "program": "dft", "energy_above_hull_meV_per_atom": 0, "magnetic_order": "antiferromagnetic"}, "notes_on_the_results": {"notes": ["Because of the f moments of Np, none of the figures below is given as a value.", "They are fitted to E = −Σ J e·e over pairs of unit vectors, so a positive J favours parallel spins. There are 8 couplings, out to 7.5 Å, which take in those of longer bonds. Of the couplings, 2 are too small to tell from none, and taken as none. The fit has no separate term for one bond within that reach, at 7.16 Å, so its coupling is either missing or taken in by others. The fit misses the energies by 0.00 meV per spin, where those energies span 6.2 meV per spin. The spins are Np 1.0 μB, by the orders' net moments. Spin–orbit coupling is left out, and the functional describes the f moments of Np badly, so what follows may be far from the truth.", "The chief couplings in meV, each with the first atom's number of such neighbours and how their spins lie: Np–Np −1.61 (2 at 3.59 Å, opposed), −2.87 (1 at 4.32 Å, opposed), −0.15 (2 at 4.38 Å, parallel), −0.03 (2 at 6.16 Å, opposed), −0.02 (1 at 6.83 Å, opposed), −0.02 (4 at 7.49 Å, parallel).", "All of one atom's couplings add up to: Np +5.79 meV. In such a sum each counts as positive where it favours this order. In the model, parallel spins lie 6.2 meV per spin above this order, with the structure held.", "In the model this order is stable against every small turn, so no spiral, canting or other order lies lower.", "In a classical Monte Carlo (UppASD) it orders at 8.1 K, against 22 K in mean field. In one direction its order has next to no stiffness, since its layers or chains are hardly coupled or since couplings cancel, and a lone layer or chain of such spins never quite orders. So the Monte Carlo's figure is only an estimate: the temperature at which the order spreads across the finite sample that was simulated, or across one of its layers. Whether and where the real crystal orders would depend on its anisotropy and on quantum fluctuations, which are left out. The Curie–Weiss temperature is −25 K for these classical spins.", "Magnons, by UppASD's linear spin-wave theory without anisotropy: their band is 12 meV wide, and long waves travel at 6.5 km/s in the fastest direction and 0.74 in the slowest."]}, "run_times": {"this_property": ["r²SCAN+U single point, 5 runs (spin-polarised): from 55 s (11 atoms, 48 k-points) to 1.8 min (22 atoms, 24 k-points) on 4 vCPUs (Intel Xeon), summing to 6.8 min.", "r²SCAN+U single point, 14 runs (22 atoms, spin-polarised): from 16 s to 1.7 min (both of those: 3×3×3 k-mesh) on 16 vCPUs, summing to 9.4 min.", "UppASD, classical Heisenberg Monte Carlo temperature scan with the model's ground state and spin waves (2 spins and 12 couplings per cell, supercells of some thousands of spins): 40 s on 16 vCPUs (AMD EPYC).", "Together these used 3.1 vCPU-hours."]}}